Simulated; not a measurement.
{"formula": "YOCl", "space_group": "P4/nmm", "property": "orbital make-up of the electronic states", "method": {"name": "r²SCAN, with Löwdin's projections of the states", "program": "our DFT code", "known_error": "In our tests on 61 crystals, our DFT code and VASP agreed within 0.05 eV on a centre and 1 point on a share nine times in ten, but another choice of orbitals often changes a share by 10 to 60% of itself, and typically moves a centre by 0.1 eV, or by 0.3 for an early metal's d and 0.7 for a metal's p."}, "notes": ["Our DFT code projects the states on free atoms' orbitals, made orthogonal by Löwdin's method, and our own script averages over energy, so counts and shares are approximate.", "A shell's centre is the mean energy of the middle 80% of its filled states, over all its element's atoms, and its marks are the means around their 10% and 90% points. Its count includes its share of the bonds, so a formally empty shell has one too.", "What a shell has below the lowest energy that is counted, as in the 2s bands of N, O and F, is left out, so its count can be short.", "Energies are from the valence-band top, and states are counted down to −12 eV. A shell may have gaps between its marks, so its centre is a mean and needn't be a level. Weight in a distant band can pull a mark far out, and the centre too.", "The shares of the highest filled and the lowest empty state are means over any states that are degenerate with them. Those within 0.3 eV can differ, since a flatter band nearby can outweigh that state.", "The rest of the states lies in shells that aren't named, such as most elements' outer s, or in no orbital, as between the atoms. Most metals' empty p shells aren't projected on, so their neighbours' counts and shares take in part of that weight.", "The d shell of Y is wide enough to take in part of the neighbours' states, so its weight in the filled states can be too high.", "The remaining notes are on the crystal's structure and ground state.", "A real form can lie above another if it is made at high pressure or temperature. DFT can also misrank two forms, as r²SCAN puts rutile above anatase, and hcp Co above bcc.", "The gap in r²SCAN is typically 20 to 30% too narrow, by our tests."], "values": {"filled_shells": {"Y 4d": {"electrons_per_atom": 1.2, "centre_eV": -2.21, "lower_mark_eV": -3.5, "upper_mark_eV": -0.8}, "O 2p": {"electrons_per_atom": 4.9, "centre_eV": -1.47, "lower_mark_eV": -2.9, "upper_mark_eV": -0.3}, "Cl 3p": {"electrons_per_atom": 5.5, "centre_eV": -1.96, "lower_mark_eV": -3.5, "upper_mark_eV": -0.5}}, "shares_within_0.3_eV_of_the_valence_band_top_percent": {"O 2p": 71, "Cl 3p": 24, "Y 4d": 3, "the rest": 2}, "shares_within_0.3_eV_of_the_conduction_band_bottom_percent": {"Y 4d": 72, "O 2p": 3, "Cl 3p": 1, "the rest": 24}, "shares_of_the_highest_filled_state_percent": {"O 2p": 63, "Cl 3p": 33, "Y 4d": 3, "the rest": 1}, "shares_of_the_lowest_empty_state_percent": {"Y 4d": 69, "the rest": 31}}, "structure": {"origin_choice": 2, "cell": {"a": 3.888, "c": 6.717}, "sites": [["Y", "2c", 0.25, 0.25, 0.166], ["O", "2a", 0.75, 0.25, 0], ["Cl", "2c", 0.25, 0.25, 0.6305]], "relaxed_in": "r²SCAN", "starting_structure": "a measured one from the Crystallography Open Database"}, "ground_state": {"method": "r²SCAN", "program": "our DFT code", "energy_above_hull_meV_per_atom": 17, "magnetic_order": "none"}, "notes_on_the_results": {"notes": ["The remaining notes are on the crystal's structure and ground state.", "The crystal lies 17 meV per atom above another structure of this formula, one from the Materials Project in space group R-3m."]}, "run_times": {"this_property": ["Our DFT code, r²SCAN single point with density of states (6 atoms, 196 k-points, 1,764-point k-mesh for the density of states): 16 s on 4 vCPUs (AMD EPYC)."]}}